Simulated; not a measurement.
{"formula": "Li5GaS4", "space_group": "P2_1/m", "property": "Seebeck coefficient against doping and temperature", "of": {"carriers": "holes"}, "method": {"name": "Boltzmann equation at a constant relaxation time, on HSE06's bands with spin–orbit coupling, as our own script fitted them to its levels and r²SCAN's", "program": "The DFT code and BoltzTraP2 26.3.1", "known_error": "In our only tests with gaps over 1 eV in r²SCAN, on three oxides and TiCoSb, whose gaps reach 2.2 eV, it fell short of all 14 measured coefficients, typically by a third."}, "notes": ["BoltzTraP2 interpolated the bands from 256 k-points that symmetry leaves distinct, and misses further points near the edges by about 2 meV.", "Each mass is that of one parabolic band with as many holes and the same conductivity or Seebeck coefficient.", "The values without an axis are for grains of all orientations side by side. In so low a symmetry the axes are the conductivity's principal ones, which are found anew at each doping and temperature.", "While one sign of carrier conducts, the coefficient depends on how the relaxation time changes with energy, and not on its length. The second set of values has scattering in proportion to the density of states, which in doped crystals missed measurements by more, nearly always falling short, and sometimes had the wrong sign.", "Doping only moves the Fermi level in the static crystal's bands, which is crude at 10²¹ per cm³. Phonon drag and polarons are left out, and whether the crystal can be so doped or so heated isn't calculated.", "The remaining notes are on the crystal's structure and ground state.", "The gap in r²SCAN is typically 20 to 30% too narrow, by our tests."], "caution": "Some of these results are doubtful; see the notes after them.", "values": {"net_doping_per_cm3": [1e+18, 1e+19, 1e+20, 1e+21], "seebeck_coefficient_microvolt_per_K": {"300 K": [516, 320, 140, 44], "600 K": [611, 413, 223, 92], "900 K": [680, 482, 290, 134]}, "seebeck_coefficient_with_scattering_by_density_of_states_microvolt_per_K": {"300 K": [466, 270, 98, -20], "600 K": [551, 353, 163, 4], "900 K": [604, 406, 211, 38]}, "seebeck_coefficient_by_axis_microvolt_per_K": {"best conducting": {"300 K": [510, 313, 132, 28], "600 K": [595, 397, 206, 67], "900 K": [656, 458, 264, 105]}, "second": {"300 K": [535, 339, 159, 67], "600 K": [644, 447, 257, 121], "900 K": [720, 522, 328, 173]}, "third": {"300 K": [544, 348, 169, 65], "600 K": [658, 461, 270, 128], "900 K": [734, 536, 341, 165]}}, "conductivity_over_relaxation_time_1e18_per_ohm_m_s": {"300 K": [0.034, 0.34, 3.1, 20], "600 K": [0.028, 0.28, 2.6, 18], "900 K": [0.022, 0.22, 2.1, 16]}, "conductivity_over_relaxation_time_by_axis_1e18_per_ohm_m_s": {"best conducting": {"300 K": [0.08, 0.79, 7.1, 34], "600 K": [0.06, 0.6, 5.5, 31], "900 K": [0.043, 0.43, 4.0, 26]}, "second": {"300 K": [0.013, 0.13, 1.3, 13], "600 K": [0.013, 0.13, 1.3, 12], "900 K": [0.012, 0.12, 1.2, 11]}, "third": {"300 K": [0.01, 0.1, 1.1, 12], "600 K": [0.011, 0.11, 1.1, 12], "900 K": [0.011, 0.11, 1.1, 11]}}, "fermi_level_below_the_valence_band_top_eV": {"300 K": [-0.09, -0.03, 0.05, 0.23], "600 K": [-0.25, -0.13, 0.01, 0.21], "900 K": [-0.43, -0.25, -0.06, 0.17]}, "conductivity_mass_in_electron_masses": {"300 K": [0.83, 0.83, 0.9, 1.4], "600 K": [1.0, 1.0, 1.1, 1.5], "900 K": [1.3, 1.3, 1.3, 1.8]}, "seebeck_mass_in_electron_masses": {"300 K": [1.2, 1.2, 1.2, 1.5], "600 K": [1.2, 1.2, 1.3, 1.6], "900 K": [1.4, 1.4, 1.4, 1.7]}, "highest_power_factor_over_relaxation_time_1e10_W_per_m_K2_s": {"300 K": 6.1, "600 K": 15, "900 K": 28}, "doping_at_that_power_factor_per_cm3": {"300 K": 9e+19, "600 K": 1e+21, "900 K": 1e+21}, "seebeck_coefficient_at_that_power_factor_microvolt_per_K": {"300 K": 147, "600 K": 92, "900 K": 134}, "with_a_coefficient_of_at_least_100_microvolt_per_K": {"highest_power_factor_over_relaxation_time_1e10_W_per_m_K2_s": {"600 K": 15}, "doping_at_that_power_factor_per_cm3": {"600 K": 3e+20}, "seebeck_coefficient_at_that_power_factor_microvolt_per_K": {"600 K": 141}}, "gap_of_these_bands_eV": 3.94}, "structure": {"cell": {"a": 6.246, "b": 7.815, "c": 6.871, "beta": 90.67}, "sites": [["Li", "2a", 0, 0, 0], ["Li", "2e", 0.0085, 0.25, 0.4606], ["Li", "2e", 0.3448, 0.25, 0.8335], ["Li", "4f", 0.3549, 0.5134, 0.3337], ["Ga", "2e", 0.6287, 0.25, 0.1718], ["S", "2e", 0.2613, 0.25, 0.1733], ["S", "2e", 0.7527, 0.25, 0.8632], ["S", "4f", 0.2432, 0.5137, 0.669]], "relaxed_in": "r²SCAN", "starting_structure": "a calculated one from the Open Quantum Materials Database"}, "ground_state": {"method": "r²SCAN", "program": "dft", "energy_above_hull_meV_per_atom": 15, "magnetic_order": "none"}, "notes_on_the_results": {"notes": ["The bands are r²SCAN's, corrected by a fit to HSE06's own levels at 39 k-points. Near the edges the fit misses a point that is left out of it by about 3 meV, on average.", "The bands have a gap of 3.94 eV, against a gap of 3.37 eV in r²SCAN with spin–orbit coupling.", "Within 0.3 eV of their top, the valence bands have maxima at Γ (one valley), at Γ (one valley, 0.21 eV lower) and at Γ (one valley, 0.29 eV lower).", "The highest power factor is sought among the dopings of 10¹⁷ to 10²¹ per cm³ that give the coefficient the carriers' own sign, and leave the Fermi level within 0.5 eV of the gap. At 600 and 900 K it is still rising at one of those limits. At 600 K its coefficient is under 100 μV/K in size, so the carriers' own conduction of heat would leave a poor thermoelectric."]}, "run_times": {"this_property": ["r²SCAN+SOC single point with band energies, 5 runs (20 atoms, 36 k-points): from 10 s (bands at 9 k-points) to 52 s (bands at 119 k-points) on 16 vCPUs (AMD EPYC), summing to 2.5 min.", "Gaussian-process model of a hybrid's correction to the bands, 3 runs: 2 s each on 4 vCPUs (AMD EPYC), summing to 6 s.", "HSE06+SOC single point with band energies, 2 runs (20 atoms, 16 k-points, light settings): 97 s (bands at 12 k-points) and 2.1 min (bands at 18 k-points) on 16 vCPUs (AMD EPYC).", "BoltzTraP2, band interpolation and Boltzmann transport (20 atoms, 14 bands, 256 irreducible k-points): 5 s on 4 vCPUs (AMD EPYC).", "BoltzTraP2, band interpolation and search for valleys (20 atoms, 14 bands, 256 irreducible k-points): 2 s on 4 vCPUs (AMD EPYC).", "Together these used 1.7 vCPU-hours."]}}